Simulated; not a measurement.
{"formula": "MgRhSi", "space_group": "P4/nmm", "property": "optical response and colour of a metal", "method": {"name": "r²SCAN", "program": "dft", "known_error": "In our tests on 21 metals, its reflectance near 633 nm missed the measured one by 4 percentage points in the median, but by 19 to 28 in copper, TiN and AuAl₂, and in an earlier test by 38 in VN."}, "notes": ["The spectrum is that of independent particles, without local fields or spin–orbit coupling. The free electrons' damping isn't calculated, but taken as 0.1 eV. The transitions between bands are smeared by 0.1 eV, and their lifetimes, which would smooth peaks and dips, are left out.", "A reflectance is a flat surface's at normal incidence, and the colour is that of its mirror reflection in daylight. They and ε are means over polarisations. The film is free-standing and has that mean ε, and the sunlight is AM1.5G. The sphere is far smaller than the wavelength, and a value for a range is a mean over photon energy.", "The lowest plasmon is taken as the first energy at which ε₁ rises through zero with an ε₂ under 2, or under 5 if that zero is sharp. The strongest peak of energy loss can lie far higher. Over 8 eV ε₁ often grazes zero, so the plasmon can be many eV wide, and another zero could have counted. Its energy hasn't been tested against measurement."], "caution": "The crystal's structure or ground state is in some doubt; see the notes after the results.", "values": {"unscreened_plasma_energy_of_free_electrons_eV": 4.9, "least_unscreened_plasma_energy_over_polarisations_eV": 4.75, "polarisation_of_plasmon_and_onset": "none, as they are those of the mean ε", "lowest_plasmon_eV": 18.05, "interband_onset_eV": null, "reflectance_percent": {"450 nm": 47, "550 nm": 48, "633 nm": 52, "650 nm": 52}, "permittivity_at_633_nm": {"ε1": -1.7, "ε2": 16}, "interband_ε2": {"0.5 eV": 30, "0.75 eV": 17, "1 eV": 17, "1.25 eV": 19, "1.5 eV": 19, "2 eV": 15, "3 eV": 8.4, "5 eV": 7.5}, "plasmonic_quality_−ε1/ε2_at_633_nm": 0.11, "colour_CIELAB": {"L*": 76, "a*": 2, "b*": 2, "C*": 3}, "sunlight_absorbed_by_an_opaque_piece_percent": 45, "daylight_through_a_10_nm_film_percent": 32, "width_of_hyperbolic_range_eV": 0.0, "absorption_of_a_small_sphere_in_water_um2_per_um3": {"400 to 700 nm": 21, "700 to 1350 nm": 7.3}, "mean_interband_ε2_from_800_to_2500_nm": 19}, "structure": {"origin_choice": 2, "cell": {"a": 3.998, "c": 6.109}, "sites": [["Mg", "2c", 0.25, 0.25, 0.3298], ["Rh", "2a", 0.75, 0.25, 0], ["Si", "2c", 0.25, 0.25, 0.7782]], "relaxed_in": "r²SCAN", "starting_structure": "a calculated one from the Open Quantum Materials Database"}, "ground_state": {"method": "r²SCAN", "program": "dft", "energy_above_hull_meV_per_atom": 79, "magnetic_order": "none"}, "notes_on_the_results": {"notes": ["The free electrons' plasma energy is 4.90 eV (5.0 across c and 4.8 along c). The mean ε₁ first rises through zero at 2.17 eV, but with an ε₂ of 13 that is too damped to count as a plasmon. The lowest zero that is sharp, or has little loss, is the plasmon at 18.05 eV.", "Up to 8 eV, the mean ε₂ of the transitions between bands has local peaks of 20 at 1.4 eV and 12 at 4.0 eV. It is already over 1 at 0.3 eV, the lowest energy that is looked at, so no onset is given. A clear window, in which it stays under 1 just above the plasmon, is looked for only where the plasmon lies under 5 eV.", "At 633 nm, by axis, ε is 1.4 + 15i across c and −7.9 + 16i along c. Depending on the polarisation, it reflects 48% across c and 62% along c, a contrast of 14 points.", "Between 0.5 and 5 eV, a small sphere of it in water absorbs with its most prominent peak at 3.08 eV, where its cross-section for each volume is 36 μm² per μm³ and ε is 1.0 + 4.6i for the polarisation that absorbs most. By 5 eV that cross-section has risen further, to 60. The sphere's plasmon needs ε₁ near −3.5 and a small ε₂.", "From 3.92 eV to 5.30 eV, ε₁ is negative for one polarisation and positive for another, and that is the widest of several such stretches. But to count as hyperbolic it has to be larger in size than ε₂ in both, and no such range is 0.05 eV wide. Within that stretch it comes nearest at 5.13 eV, where ε is −1.8 + 7.2i across c and 2.6 + 10i along c.", "The remaining notes are on the crystal's structure and ground state.", "The crystal lies 79 meV per atom above another structure of this formula, one from OQMD in space group Pnma."]}, "run_times": {"this_property": ["r²SCAN single point with independent-particle optics (6 atoms, 640 k-points, 320-point k-mesh for the optics, 72 bands, k·p interpolation between the k-points): 46 s on 4 vCPUs (Intel Xeon)."]}}